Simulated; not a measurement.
{"formula": "Ba4Ta3VO12", "space_group": "Im-3m", "property": "relaxed structure and formation energy", "method": {"name": "r²SCAN+U (U = 1 eV on V)", "program": "dft", "known_error": "On oxides and halides with a U in our tests, it missed measured formation enthalpies by 0.03 eV per atom and volumes by 1% on average. Its competing phases and elements may have used any of our builds. Put on one zero, their energies agreed within 0.13 meV per atom in nine of ten, but about one magnetic run in fifty ended in another state."}, "notes": ["A learned potential took the relaxation's first steps, and DFT finished it. No distortion of lower symmetry was looked for, except any that an order of spins or orbitals brings, so the crystal may be unstable against one.", "The values with spin–orbit coupling rest on a further run, with no atom moved and the spins started along c. All the others leave it out.", "The hull is built from a list of measured and predicted phases of these elements, in the same method. Most of those were relaxed by a learned potential and then loosely by DFT, which in a few left the potential's cell as it was.", "The energies of the metals with a U, and of O₂, F₂ and Cl₂, each have a shift that is fitted to measured formation enthalpies.", "The states at the Fermi level are averaged over about 0.1 eV.", "A label such as O1 counts that element's sites, in the structure's order.", "The formation energy is relative to bcc Ba, bcc Ta, V's fitted energy and O₂'s fitted energy.", "Our list of phases has no other structure of this formula, so none was compared.", "r²SCAN+U can choose the wrong magnetic order, or give one to a crystal that really has none."], "caution": "Some of these results are doubtful; see the notes after them.", "values": {"formation_energy_eV_per_atom": -3.262, "energy_above_hull_meV_per_atom": 29, "band_gap_eV": 0.0, "states_at_fermi_level_per_eV_per_atom": 0.14, "unenhanced_sommerfeld_coefficient_mJ_per_K2_per_mol_of_atoms": 0.34, "density_g_per_cm3": 8.1, "volume_Å3_per_atom": 13.68, "magnetic_order": "ferromagnetic", "kind_of_order_is_decided_in_this_method": true, "net_moment_μB_per_formula_unit": 2.0, "formation_energy_with_spin_orbit_eV_per_atom": -3.261, "band_gap_with_spin_orbit_eV": 0.0, "states_at_fermi_level_with_spin_orbit_per_eV_per_atom": 0.15, "dimensions_of_bonding": 3, "is_polar": false, "nearest_neighbours_Å": {"Ta–O": 1.97, "V–O": 2.12, "Ba–O": 2.89}, "neighbours": {"Ba": "12 O at 2.89 Å [BaO₁₂ cuboctahedron]", "Ta": "6 O (2 at 1.97 and 4 at 2.04 Å) [TaO₆ octahedron]", "V": "6 O at 2.12 Å [VO₆ octahedron]", "O1": "2 Ta at 2.04 Å (180° apart) and 4 Ba at 2.89 Å", "O2": "1 Ta at 1.97 Å, 1 V at 2.12 Å (Ta–O–V 180°) and 4 Ba at 2.89 Å"}, "shortest_distances_of_other_pairs_Å": {"Ba–Ta": 3.54, "Ba–V": 3.54}, "lowest_mixture_of_other_formulas": [{"formula": "Ba3Ta2VO9", "space_group": "P-3m1", "share_of_atoms": 0.75, "formation_energy_eV_per_atom": -3.298, "structure_is_from": "Alexandria"}, {"formula": "Ba5Ta4O15", "space_group": "P-3m1", "share_of_atoms": 0.24, "formation_energy_eV_per_atom": -3.408, "structure_is_from": "the Materials Project"}, {"formula": "Ta", "space_group": "P-42_1m", "share_of_atoms": 0.01, "formation_energy_eV_per_atom": -0.01, "lies_below_the_elements_reference": true, "structure_is_from": "the Materials Project"}], "energy_above_that_mixture_meV_per_atom": 29}, "structure": {"cell": {"a": 8.18}, "sites": [["Ba", "8c", 0.25, 0.25, 0.25], ["Ta", "6b", 0, 0.5, 0.5], ["V", "2a", 0, 0, 0], ["O", "12d", 0.25, 0, 0.5], ["O", "12e", 0.2597, 0, 0]], "relaxed_in": "r²SCAN+U (U = 1 eV on V)", "before_relaxation": {"source": "a calculated one from the Alexandria database", "space_group": "Im-3m", "cell": {"a": 8.272}, "sites": [["Ba", "8c", 0.25, 0.25, 0.25], ["Ta", "6b", 0, 0.5, 0.5], ["V", "2a", 0, 0, 0], ["O", "12d", 0.25, 0, 0.5], ["O", "12e", 0.2607, 0, 0]]}}, "notes_on_the_results": {"notes": ["Through its 12 O, Ba shares faces with 6 Ba, 6 Ta and 2 V, and corners with 12 Ba. Through its 6 O, Ta shares faces with 8 Ba, and corners with 4 Ta (Ta–O–Ta 180°) and 2 V. Through its 6 O, V shares faces with 8 Ba, and corners with 6 Ta.", "The relaxed crystal is itself among the listed phases, one from Alexandria.", "The V ions lie on a symmetry axis and, by a rough count from the net moment, may have their d level partly filled. Uniform strains that split it led to no clearly lower state, but no run started from a Jahn–Teller distortion that alternates from ion to ion. So r²SCAN+U could have missed a gap that needs such a distortion, or an order of the orbitals or charges.", "Occupations of the d shells' natural orbitals, out of 1 for each spin, with U = 1 eV on V: V, majority 0.92 × 3, 0.16 × 2 and minority 0.14 × 2, 0.07 × 3.", "The electrons with a U may settle in several states, and this is the lowest that a search found in this cell.", "Its Fermi level lies about 0.6 eV above a gap of about 0.4 eV, with 1 electron between them for every 20 atoms.", "The crystal comes out as a metal with its U, which suits insulators: a U favours moments, and an order of charges or orbitals that would open a gap can be missed."]}, "run_times": {"relaxation_and_ground_state": ["The learned potential PET-OMat, first guess at the structure, which DFT may not use (20 atoms): 7 s on 4 vCPUs (Intel Xeon).", "r²SCAN+U single point, 13 runs (20 atoms): from 8 s (5×5×5 k-mesh, light settings) to 20 s (4×4×4 k-mesh, spin-polarised, light settings) on 4 vCPUs (AMD EPYC), summing to 3.2 min.", "r²SCAN+U single point, 7 runs (spin-polarised): from 12 s (20 atoms, 7×7×7 k-mesh) to 3.8 min (80 atoms, 128 k-points) on 16 vCPUs (AMD EPYC), summing to 6.5 min.", "r²SCAN+U search for the lowest filling of the orbitals, 2 runs (20 atoms, 2×2×2 k-mesh, spin-polarised, light settings): 7 to 8 s each on 4 vCPUs (AMD EPYC).", "r²SCAN+U relaxation, 4 runs (spin-polarised): from 17 s (20 atoms, 6×6×6 k-mesh, 4 steps) to 3.0 min (80 atoms, 48 k-points, 6 steps) on 16 vCPUs (AMD EPYC), summing to 4.1 min.", "r²SCAN+U single point with band energies, 2 runs (20 atoms, 8×8×8 k-mesh, spin-polarised): 10 s (bands at 16 k-points) and 19 s (bands at 50 k-points) on 16 vCPUs (AMD EPYC).", "r²SCAN+U single point with density of states (20 atoms, 4×4×4 k-mesh, 8×8×8 k-mesh for the density of states, spin-polarised): 14 s on 16 vCPUs (AMD EPYC).", "r²SCAN+U+SOC single point with density of states (20 atoms, 4×4×4 k-mesh, 8×8×8 k-mesh for the density of states): 44 s on 16 vCPUs (AMD EPYC).", "Together these used 3.4 vCPU-hours."]}}